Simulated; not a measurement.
{"material": "amorphous SiO₂/largely crystalline HfO₂ with an oxide layer of 50% Tb and 50% Tm", "family": "dipole layers between amorphous silica and largely crystalline hafnia", "design": {"dopant": "Tb", "codopant": "Tm", "share": 50}, "added_cations_1e14_per_cm2": {"Tb": 3.63, "Tm": 3.63}, "method": "Learned potentials made this structure. NEP89 quenched the two films, and PET-MAD relaxed them, and then, with every mass set to 25 u, melted the middle of the stack at 5000 K, held it at 3200 K for 4.5 ps, cooled it to 1400 K in 9 ps and then to 100 K, and relaxed it. r²SCAN in our DFT code at 500 eV (PAW, Γ point, dipole correction) then relaxed it for up to 12 steps, towards 0.12 eV/Å. Atoms tagged 0 stayed where the potentials put them, and those tagged 2 moved as one body. The undoped stacks' and crystalline oxides' values were calculated beforehand in our DFT code, with the same PAW files. A threshold shift is the vacuum step of a blank, which is the same stack with a layer of HfO₂, less this stack's. The learned potential is poor for open 4f shells, so it melted Y in place of Tb, and only the DFT relaxation tells the two apart. There Tb is trivalent, with its 4f electrons held in the core, so their levels are left out of the gap. The learned potential is poor for open 4f shells, so it melted Lu in place of Tm, and only the DFT relaxation tells the two apart. There Tm is trivalent, with its 4f electrons held in the core, so their levels are left out of the gap.", "check_against_measurements": "This method missed its check: for six elements, differences between mean shifts were 0.32 V off, where 0.25 was allowed and predicting no change gives 0.44. That supports a large change's direction, and not its size. The other quantities are unchecked. No measured shift was compared for Tb. No measured shift was compared for Tm.", "limits": "There is no silicon channel, gate metal or fixed charge, and the layer was put at the interface by hand. The potentials have no explicit long-range electrostatics. PET-MAD's energies favour large dipoles more than r²SCAN's do, so it probably exaggerates differences between layers. The slab's free faces can set its gap. The melt's height is fixed by an assumed volume for each oxide, which the added thickness mostly repeats.", "note": "This is one small glass. Its step scatters from glass to glass by 0.6 to 1.2 V, depending on the layer, so only the mean of many is a prediction. A state's shares are as our DFT code divides it among the atoms, and another division would give other shares.", "caution": "Some of these results are doubtful; see the notes after them.", "zero_of_the_shifts": "The blank only adds HfO₂ to HfO₂, which should shift nothing, yet its vacuum step lies 0.26 ± 0.05 V from that of the stack with no layer, for an unknown cause. So the zero of these shifts is unsure by about that much, and those from the blank were mostly more negative than the measured ones.", "threshold_shift_of_all_cells_V": {"mean": -0.295, "standard_error": 0.077, "cells": 128, "mean_from_the_stack_with_no_layer": -0.03}, "r2SCAN": {"vacuum_step_hafnia_less_silica_eV": -2.325, "slab_gap_eV": 3.769, "highest_filled_state_shares": {"Si": 0.03, "O": 0.95, "Hf": 0.0, "Tm": 0.0, "Tb": 0.01}, "lowest_empty_state_shares": {"Si": 0.0, "O": 0.39, "Hf": 0.61, "Tm": 0.0, "Tb": 0.0}, "threshold_shift_V": 0.845, "largest_force_left_eV_per_angstrom": 0.101, "dopants": {"Tb": {"effective_coordination_number": 5.09, "oxygen_bond_angstrom": 2.261, "share_of_its_oxygens_on_Si": 0.71, "share_of_its_oxygens_on_Hf": 0.41}, "Tm": {"effective_coordination_number": 4.85, "oxygen_bond_angstrom": 2.165, "share_of_its_oxygens_on_Si": 0.83, "share_of_its_oxygens_on_Hf": 0.22}}, "Si_O_Si_bridges": 38, "oxygens_on_one_Si": 20, "O_O_bonds": 0}, "structure_from_the_learned_potentials": {"cell_angstrom": [10.5, 10.5, 29.0], "elements": "Si O Si O O O O O O Si O O Si O O O Si O O O Si O O O Si O O O O O Si O Si Si Si Si Si Si O O O O O Si Si O O O Si O O Si O Si Si O O Si O Si O O O O Si O O O O O Si O O Hf O O O O O O O O Hf Hf O Hf O O Hf O O O O O O O O O Hf Hf Hf Hf Hf Hf Hf O Hf O O O O O Hf Hf Hf Hf O O O Hf O O O Hf O O O Hf O O O O O Hf Hf O O O O Hf O Hf O O O Tm Tb Tm Tb O Tb O O Tm Tm O O O O O Tb O O O", "tags": "00101001100001000111111100000101000011100011011011010110011001000110111021122122111211212121211222121211122111121121221122221122221212211212122111111111111111111111", "positions_angstrom": [[4.132, 8.754, 5.802], [2.688, 8.373, 5.1], [7.504, 10.426, 12.6], [7.721, 10.191, 6.163], [5.656, 4.504, 13.143], [3.812, 10.216, 6.41], [1.936, 1.716, 5.92], [4.107, 2.619, 10.214], [1.232, 6.598, 14.238], [5.612, 3.394, 6.514], [0.353, 2.418, 8.01], [10.269, 0.332, 6.516], [8.254, 7.881, 8.337], [1.627, 6.454, 10.076], [8.756, 3.938, 7.772], [3.432, 5.638, 8.22], [9.342, 2.672, 8.603], [3.007, 5.146, 15.489], [0.088, 4.974, 19.895], [6.567, 2.868, 10.683], [1.418, 5.322, 15.28], [5.144, 4.991, 10.442], [8.063, 1.576, 20.163], [2.939, 8.951, 11.596], [0.407, 1.832, 6.472], [3.043, 1.366, 8.19], [9.001, 9.326, 8.32], [4.945, 4.82, 6.09], [0.233, 7.231, 5.421], [7.867, 8.914, 12.074], [9.237, 6.753, 5.86], [3.618, 7.993, 9.332], [8.638, 3.799, 6.145], [2.546, 6.866, 8.845], [3.883, 5.871, 6.665], [1.753, 7.31, 5.947], [1.337, 9.79, 15.478], [7.665, 1.463, 15.016], [4.396, 10.496, 9.947], [9.83, 2.774, 5.644], [2.514, 5.866, 5.77], [5.71, 3.415, 8.118], [8.488, 0.953, 11.791], [10.368, 7.65, 14.006], [7.04, 8.724, 5.944], [5.959, 0.253, 12.425], [7.876, 4.783, 15.921], [8.46, 1.379, 8.126], [5.468, 3.51, 9.744], [2.069, 0.958, 10.627], [4.424, 7.41, 6.69], [7.053, 7.841, 11.187], [5.634, 8.903, 5.14], [5.305, 5.587, 11.966], [9.382, 2.34, 11.78], [9.16, 6.843, 7.483], [8.917, 5.226, 5.432], [3.342, 1.229, 9.743], [7.902, 7.45, 9.851], [3.354, 1.25, 6.621], [6.888, 8.104, 7.465], [9.102, 6.706, 14.003], [7.098, 3.296, 5.848], [4.581, 2.198, 6.11], [8.854, 0.055, 7.276], [5.587, 8.389, 10.874], [0.358, 8.263, 12.568], [1.863, 7.658, 7.567], [4.026, 6.4, 12.448], [0.664, 3.998, 14.765], [4.145, 8.988, 10.469], [8.114, 7.74, 5.197], [9.228, 1.544, 23.846], [6.768, 1.523, 18.314], [8.346, 8.534, 20.21], [6.419, 1.541, 23.896], [9.229, 5.046, 23.843], [2.93, 10.402, 18.316], [1.489, 3.292, 22.084], [3.984, 8.542, 23.847], [2.879, 8.52, 20.136], [8.111, 4.953, 20.269], [1.806, 8.586, 18.382], [0.023, 10.291, 23.472], [5.492, 5.487, 16.221], [4.278, 3.4, 19.613], [3.979, 1.549, 23.842], [5.356, 1.69, 19.873], [7.856, 1.543, 22.373], [5.502, 8.532, 20.211], [4.02, 6.792, 21.887], [5.271, 7.516, 17.911], [9.235, 8.544, 23.846], [5.398, 5.165, 19.426], [1.844, 10.308, 14.011], [3.976, 5.046, 23.847], [6.418, 5.042, 23.897], [4.014, 3.299, 21.887], [6.776, 5.023, 17.679], [5.273, 6.793, 23.473], [6.796, 8.642, 18.681], [2.608, 5.044, 22.371], [9.388, 3.287, 19.763], [9.229, 6.621, 19.795], [4.293, 6.841, 19.725], [6.739, 3.293, 22.083], [0.026, 6.793, 23.468], [2.912, 5.09, 20.199], [2.772, 3.3, 18.248], [8.118, 3.328, 18.137], [0.102, 1.594, 19.986], [9.265, 3.292, 21.889], [1.549, 4.993, 18.552], [1.547, 1.445, 18.534], [7.856, 5.043, 22.372], [4.268, 10.4, 19.797], [9.268, 10.291, 21.889], [1.169, 5.043, 23.894], [6.784, 1.272, 16.355], [9.361, 10.437, 19.803], [1.169, 1.542, 23.9], [6.425, 8.544, 23.898], [6.742, 10.292, 22.081], [5.268, 3.293, 23.47], [1.237, 0.737, 16.29], [5.514, 3.215, 17.769], [6.744, 6.794, 22.086], [5.276, 10.291, 23.471], [1.492, 10.293, 22.084], [4.019, 10.29, 21.89], [0.374, 7.303, 18.912], [9.269, 6.794, 21.886], [7.829, 6.771, 18.289], [2.611, 8.544, 22.373], [2.605, 1.543, 22.373], [2.824, 1.559, 20.211], [2.874, 6.664, 18.13], [1.495, 6.795, 22.079], [3.597, 2.482, 14.024], [0.019, 3.292, 23.473], [8.09, 10.274, 18.296], [7.86, 8.543, 22.374], [1.176, 8.541, 23.896], [2.296, 8.71, 16.318], [6.769, 6.442, 12.036], [9.604, 3.723, 16.364], [3.986, 6.991, 16.224], [7.832, 4.998, 13.688], [5.324, 2.23, 12.384], [0.696, 5.529, 16.734], [1.498, 2.038, 14.289], [0.017, 8.837, 15.149], [7.871, 0.072, 14.185], [2.11, 7.023, 11.991], [1.133, 10.236, 11.985], [9.51, 2.772, 10.198], [0.284, 1.743, 12.466], [0.44, 10.035, 18.647], [9.147, 2.025, 15.328], [8.884, 3.605, 12.626], [4.912, 3.523, 15.372], [0.302, 3.188, 18.097], [6.696, 2.54, 14.217], [5.62, 10.268, 18.293]]}, "structure_after_r2SCAN": {"cell_angstrom": [10.5, 10.5, 29.0], "elements": "Si O Si O O O O O O Si O O Si O O O Si O O O Si O O O Si O O O O O Si O Si Si Si Si Si Si O O O O O Si Si O O O Si O O Si O Si Si O O Si O Si O O O O Si O O O O O Si O O Hf O O O O O O O O Hf Hf O Hf O O Hf O O O O O O O O O Hf Hf Hf Hf Hf Hf Hf O Hf O O O O O Hf Hf Hf Hf O O O Hf O O O Hf O O O Hf O O O O O Hf Hf O O O O Hf O Hf O O O Tm Tb Tm Tb O Tb O O Tm Tm O O O O O Tb O O O", "tags": "00101001100001000111111100000101000011100011011011010110011001000110111021122122111211212121211222121211122111121121221122221122221212211212122111111111111111111111", "positions_angstrom": [[4.132, 8.754, 5.802], [2.688, 8.373, 5.1], [7.614, 10.331, 12.552], [7.721, 10.191, 6.163], [5.772, 4.438, 13.125], [3.812, 10.216, 6.41], [1.936, 1.716, 5.92], [4.223, 2.579, 10.197], [1.322, 6.573, 14.139], [5.612, 3.394, 6.514], [0.353, 2.418, 8.01], [10.269, 0.332, 6.516], [8.254, 7.881, 8.337], [1.64, 6.437, 10.075], [8.756, 3.938, 7.772], [3.432, 5.638, 8.22], [9.342, 2.672, 8.603], [3.12, 5.098, 15.397], [0.337, 4.946, 19.62], [6.699, 2.944, 10.604], [1.549, 5.279, 15.142], [5.127, 4.98, 10.484], [8.321, 1.532, 19.938], [3.0, 8.929, 11.573], [0.407, 1.832, 6.472], [3.043, 1.366, 8.19], [9.001, 9.326, 8.32], [4.945, 4.82, 6.09], [0.233, 7.231, 5.421], [7.974, 8.836, 12.002], [9.237, 6.753, 5.86], [3.64, 7.975, 9.319], [8.638, 3.799, 6.145], [2.546, 6.866, 8.845], [3.883, 5.871, 6.665], [1.753, 7.31, 5.947], [1.485, 9.765, 15.313], [7.824, 1.36, 14.874], [4.482, 10.464, 9.896], [9.83, 2.774, 5.644], [2.514, 5.866, 5.77], [5.71, 3.415, 8.118], [8.616, 0.903, 11.822], [10.45, 7.624, 13.956], [7.04, 8.724, 5.944], [6.077, 0.14, 12.334], [7.985, 4.598, 15.728], [8.46, 1.379, 8.126], [5.527, 3.54, 9.727], [2.204, 0.954, 10.65], [4.424, 7.41, 6.69], [7.089, 7.79, 11.153], [5.634, 8.903, 5.14], [5.352, 5.547, 12.006], [9.515, 2.304, 11.763], [9.16, 6.843, 7.483], [8.917, 5.226, 5.432], [3.44, 1.212, 9.716], [7.92, 7.381, 9.826], [3.354, 1.25, 6.621], [6.888, 8.104, 7.465], [9.173, 6.701, 14.015], [7.098, 3.296, 5.848], [4.581, 2.198, 6.11], [8.854, 0.055, 7.276], [5.624, 8.338, 10.856], [0.402, 8.202, 12.499], [1.863, 7.658, 7.567], [4.121, 6.39, 12.575], [0.837, 3.948, 14.576], [4.194, 8.967, 10.442], [8.114, 7.74, 5.197], [9.497, 1.511, 23.595], [7.0, 1.494, 18.167], [8.59, 8.511, 19.952], [6.688, 1.509, 23.645], [9.498, 5.014, 23.592], [3.189, 10.359, 18.07], [1.758, 3.26, 21.833], [4.253, 8.51, 23.596], [3.14, 8.492, 19.899], [8.365, 4.917, 20.016], [2.06, 8.54, 18.14], [0.292, 10.258, 23.222], [5.65, 5.373, 16.146], [4.512, 3.357, 19.408], [4.248, 1.516, 23.591], [5.609, 1.631, 19.701], [8.125, 1.511, 22.122], [5.78, 8.487, 19.965], [4.289, 6.759, 21.636], [5.472, 7.533, 17.655], [9.504, 8.512, 23.595], [5.641, 5.157, 19.252], [1.931, 10.266, 13.833], [4.245, 5.014, 23.596], [6.687, 5.009, 23.646], [4.283, 3.267, 21.636], [7.004, 4.973, 17.538], [5.542, 6.76, 23.222], [7.03, 8.607, 18.41], [2.876, 5.012, 22.12], [9.668, 3.246, 19.524], [9.476, 6.595, 19.538], [4.535, 6.823, 19.459], [7.008, 3.261, 21.832], [0.295, 6.76, 23.217], [3.15, 5.053, 19.955], [3.031, 3.252, 18.012], [8.369, 3.275, 17.942], [0.352, 1.541, 19.758], [9.534, 3.259, 21.638], [1.811, 4.939, 18.288], [1.79, 1.394, 18.292], [8.125, 5.011, 22.121], [4.513, 10.351, 19.552], [9.537, 10.259, 21.638], [1.438, 5.011, 23.643], [6.818, 1.41, 16.155], [9.606, 10.388, 19.539], [1.438, 1.51, 23.649], [6.694, 8.512, 23.647], [7.011, 10.26, 21.83], [5.537, 3.261, 23.22], [1.47, 0.724, 16.118], [5.766, 3.18, 17.698], [7.013, 6.762, 21.835], [5.545, 10.259, 23.22], [1.761, 10.261, 21.833], [4.288, 10.257, 21.639], [0.614, 7.306, 18.708], [9.538, 6.762, 21.635], [8.061, 6.734, 18.044], [2.88, 8.512, 22.122], [2.874, 1.511, 22.122], [3.085, 1.523, 19.971], [3.1, 6.629, 17.875], [1.764, 6.762, 21.828], [3.897, 2.374, 13.956], [0.288, 3.259, 23.222], [8.34, 10.27, 18.021], [8.129, 8.511, 22.123], [1.444, 8.509, 23.645], [2.477, 8.682, 16.087], [6.814, 6.409, 12.026], [9.784, 3.596, 16.154], [4.216, 6.925, 15.909], [7.951, 4.975, 13.552], [5.474, 2.141, 12.264], [0.778, 5.483, 16.568], [1.798, 2.012, 14.127], [0.136, 8.828, 15.075], [7.924, -0.103, 14.158], [2.188, 6.986, 11.979], [1.122, 10.189, 11.849], [9.567, 2.731, 10.188], [0.418, 1.713, 12.403], [0.697, 9.994, 18.418], [9.312, 1.826, 15.242], [9.097, 3.605, 12.586], [5.325, 3.306, 15.305], [0.556, 3.12, 17.861], [6.973, 2.424, 13.954], [5.873, 10.252, 18.065]]}, "notes_on_the_results": {"known_limit": "Where our DFT code holds a lanthanide's 4f shell in the core, it uses pslibrary's PAW files with an added f projector. That projector was set by agreement with VASP, so a repeat in VASP isn't wholly independent. "}, "run_times": ["melt and quench of 2 cells with the learned potential PET-MAD, 64 runs (164 atoms): 1,967 to 5,433 s each on 4 vCPUs (AMD EPYC, Intel Xeon).", "r²SCAN relaxation in our DFT code, 128 runs (164 atoms): 155 to 978 s each on 16 vCPUs (AMD EPYC, Intel Xeon).", "HSE06 single point in our DFT code, 4 runs (164 atoms): 608 to 1,750 s each on 16 vCPUs (AMD EPYC, Intel Xeon)."]}